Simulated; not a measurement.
{"formula": "MgCdNp2O8", "space_group": "Cmmm", "property": "Mössbauer parameters", "of": {"nucleus": "237Np"}, "method": {"name": "r²SCAN", "program": "dft", "known_error": "In our tests its isomer shifts missed 6 measured ones by 6 mm/s on average, of a range of 92."}, "notes": ["The parameters are for atoms at rest. They are calculated with harder PAW data than usual. Velocities are for the γ ray of 59.54 keV. They are calculated without the U, on the structure and in the magnetic order that r²SCAN+U gave. The coupling is eQVzz, for the ground level's tabulated quadrupole moment Q of +3886 mb (Stone, IAEA, INDC(NDS)-0833, 2021).", "The isomer shift is against NpAl₂, from the density at the nucleus by a straight line that is fitted to the measured shifts of 6 sites. So few sites, of which only one is in a metal, make the known error itself unsure. The one of Np(VI) was missed by 16 mm/s when it was left out of the fit. We haven't compared this nucleus's calculated couplings with measured ones.", "Spin–orbit coupling is left out, which can move the gradients at and beside Np. In our tests it moved some heavy elements' by next to nothing, and Bi's in Bi₂Se₃ by over half.", "The gradients are those of the magnetic state, whose order, uneven filling of the orbitals or slight distortion can give a site a gradient or an asymmetry that the structure's symmetry forbids.", "The remaining notes are on the crystal's structure and ground state.", "The ground state's moments on neptunium are the spins alone, without the orbital moments that spin–orbit coupling brings. The real moments on neptunium, and their order, may be quite different, or they may vanish.", "With spin–orbit coupling a gap in r²SCAN+U is usually too narrow, so it needn't be nearer the real one than the gap without.", "r²SCAN+U can choose the wrong magnetic order, or give one to a crystal that really has none."], "caution": "The crystal's structure or ground state is in some doubt; see the notes after the results.", "values": {"sites": {"Np": {"isomer_shift_mm_per_s": -56, "quadrupole_coupling_mm_per_s": null}}}, "structure": {"cell": {"a": 6.624, "b": 6.864, "c": 6.955}, "sites": [["Mg", "2a", 0, 0, 0], ["Cd", "2d", 0, 0, 0.5], ["Np", "4l", 0, 0.5, 0.2456], ["O", "4i", 0, 0.3087, 0], ["O", "4j", 0, 0.3177, 0.5], ["O", "8o", 0.2105, 0, 0.2347]], "relaxed_in": "r²SCAN+U (U = 1 eV on Np)", "starting_structure": "a calculated one from the Alexandria database"}, "ground_state": {"method": "r²SCAN+U", "program": "dft", "energy_above_hull_meV_per_atom": 8, "magnetic_order": "antiferromagnetic"}, "notes_on_the_results": {"notes": ["At Np the calculation gives a quadrupole coupling eQVzz of −157.46 mm/s, from Vzz = −80.5 along c and η = 0.27, with Vzz in 10²¹ V/m².", "No quadrupole coupling is given as a value, since the f shell may be partly filled, and this calculation can't be relied on for which of its orbitals are filled.", "No hyperfine field is given, since at Np it usually comes mostly from the 5f electrons' orbital moment, which needs spin–orbit coupling.", "The remaining notes are on the crystal's structure and ground state.", "The electrons with a U may settle in several states, and this is the lowest that a search found in this cell."]}, "run_times": {"this_property": ["r²SCAN single point, 2 runs (24 atoms, spin-polarised): 29 s (36 k-points) and 33 s (120 k-points) on 16 vCPUs.", "r²SCAN single point with electric field gradients (24 atoms, 120 k-points, spin-polarised, 800 eV cutoff): 3.0 min on 16 vCPUs (Intel Xeon).", "Together these used 65 vCPU-minutes."]}}